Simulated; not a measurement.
{"formula": "BeGeAsP", "space_group": "I2_12_12_1", "property": "large polarons", "method": {"name": "r²SCAN, by Fröhlich's model and Feynman's solution of it, from the band masses, the Born charges and the vibrations at Γ", "program": "dft", "known_error": "In our tests on six simple semiconductors and halides, the electrons' coupling lay within 20% of the value that follows from measurements in five (listed by Devreese, arXiv:cond-mat/0004497) and was half of it in CuCl (whose measured phonon we took from memory), and holes, edges of d or f bands and compounds of Pb, Bi or Po weren't tested."}, "notes": ["Spin–orbit coupling is left out. Where an edge is made of the levels of As, other than s levels, it can change that carrier's mass severalfold, and the other values change with the mass.", "Masses are in electron masses, at the polar phonons' energy from each band edge, and α is the Fröhlich coupling. The model leaves out short-range forces, which can trap a carrier whatever its α.", "Here k is in the reciprocal vectors of the cell that is given."], "caution": "Some of these results are doubtful; see the notes after them.", "structure": {"cell": {"a": 5.284, "b": 5.297, "c": 10.628}, "sites": [["Be", "4c", 0, 0.25, 0.1184], ["Ge", "4c", 0, 0.25, 0.6221], ["As", "4a", 0.2182, 0, 0.25], ["P", "4b", 0.25, 0.4777, 0]], "relaxed_in": "r²SCAN", "starting_structure": "a calculated one from the Open Quantum Materials Database"}, "values": {"electron_frohlich_coupling": 0.107, "electron_polaron_binding_meV": 4.6, "electron_polaron_mass_m_e": 0.4, "hole_frohlich_coupling": 0.105, "hole_polaron_binding_meV": 4.5, "hole_polaron_mass_m_e": 0.37, "mean_longitudinal_polar_phonon_meV": 43}, "ground_state": {"method": "r²SCAN", "program": "dft", "energy_above_hull_meV_per_atom": 8, "magnetic_order": "none"}, "notes_on_the_results": {"notes": ["ε∞ is 10.34 and ε₀ is 11.5, and 1/ε∞ − 1/ε₀, as a mean over directions, is 0.00945. The longitudinal polar modes that screen most lie between 21 and 72 meV. One mean stands for them only roughly.", "Electrons, at a point near k = (0, 0, 0.89): the conductivity mass is 0.39, and α uses ⟨√m⟩² = 0.37. Summed over the polar modes, α is 0.11, and with a mean phonon of 43 meV the length √(ħ/2mω) is 15.5 Å. The polaron is bound by 4.6 meV, and its mass is 0.40. By direction and band, the masses run from about 0.27 to 1.3 or more, so one mass stands for them only roughly.", "Holes, at Γ: the conductivity mass is 0.37, and α uses ⟨√m⟩² = 0.37, over 2 bands. Summed over the polar modes, α is 0.10, and with a mean phonon of 43 meV the length √(ħ/2mω) is 15.5 Å. The polaron is bound by 4.5 meV, and its mass is 0.37. By direction and band, the masses run from about 0.14 to 0.91 or more, so one mass stands for them only roughly.", "Each band within 0.12 eV of an edge is calculated out to 0.4 Å⁻¹ from it, and interpolated smoothly between the calculated directions. The conductivity mass is from the carriers' mean squared speed in those bands, by Boltzmann's weights. Their kT is set to two fifths of the phonons' energy, so that a parabolic band's current would be carried at that energy.", "For the coupling and the range of masses, a band is taken as a parabola in each direction, which understates α and the polaron's mass where it flattens further out. Where it doesn't reach the phonons' energy, the parabola is fitted where it comes nearest to that, and is rough. In the coupling, a split-off band counts by its Boltzmann factor at 300 K, or is left out if it's over 0.04 eV away and flat in some direction. A polaron's mass is the conductivity mass times the factor that Feynman's whole solution gives for the ellipsoid that best fits its band.", "With so narrow a calculated gap, ε∞ and a light band's mass can be far off, and the polarons' values with them.", "The remaining notes are on the crystal's structure and ground state.", "At its size, the gap in r²SCAN is typically 20 to 40% too narrow, by our tests, and can be under half the real one."]}, "run_times": {"this_property": ["r²SCAN DFPT Γ-point phonons, permittivity and Born charges with their ground state (8 atoms, 144 k-points, 9×9×9 k-mesh for the density and further k-points of its own for the field's response): 45 s on 16 vCPUs (AMD EPYC).", "r²SCAN single point with band energies, 3 runs (8 atoms, 144 k-points): from 8 s (bands at 1 k-point) to 13 s (bands at 106 k-points) on 4 vCPUs (AMD EPYC), summing to 31 s.", "Together these used 14 vCPU-minutes."]}}